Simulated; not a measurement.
{"formula": "Y6SiP2Te3", "space_group": "C2/m", "property": "optical response and colour of a metal", "method": {"name": "r²SCAN+rVV10", "program": "dft", "known_error": "In our tests on 21 metals, its reflectance near 633 nm missed the measured one by 4 percentage points in the median, but by 19 to 28 in copper, TiN and AuAl₂, and in an earlier test by 38 in VN."}, "notes": ["The spectrum is that of independent particles, without local fields or spin–orbit coupling. The free electrons' damping isn't calculated, but taken as 0.1 eV. The transitions between bands are smeared by 0.1 eV, and their lifetimes, which would smooth peaks and dips, are left out.", "A reflectance is a flat surface's at normal incidence, and the colour is that of its mirror reflection in daylight. They and ε are means over polarisations. The film is free-standing and has that mean ε, and the sunlight is AM1.5G. The sphere is far smaller than the wavelength, and a value for a range is a mean over photon energy.", "The lowest plasmon is taken as the first energy at which ε₁ rises through zero with an ε₂ under 2, or under 5 if that zero is sharp. The strongest peak of energy loss can lie far higher. Over 8 eV ε₁ often grazes zero, so the plasmon can be many eV wide, and another zero could have counted. Its energy hasn't been tested against measurement."], "values": {"unscreened_plasma_energy_of_free_electrons_eV": 3.61, "least_unscreened_plasma_energy_over_polarisations_eV": 2.72, "polarisation_of_plasmon_and_onset": "in the direction in which the crystal conducts best", "lowest_plasmon_eV": 16.07, "interband_onset_eV": null, "reflectance_percent": {"450 nm": 31, "550 nm": 30, "633 nm": 32, "650 nm": 32}, "permittivity_at_633_nm": {"ε1": 6.4, "ε2": 7.8}, "interband_ε2": {"0.5 eV": 1.9, "0.75 eV": 0.74, "1 eV": 0.99, "1.25 eV": 2.0, "1.5 eV": 5.7, "2 eV": 7.5, "3 eV": 8.2, "5 eV": 9.7}, "colour_CIELAB": {"L*": 62, "a*": 2, "b*": -1, "C*": 3}, "sunlight_absorbed_by_an_opaque_piece_percent": 64, "daylight_through_a_10_nm_film_percent": 49, "width_of_hyperbolic_range_eV": 0.26, "absorption_of_a_small_sphere_in_water_um2_per_um3": {"400 to 700 nm": 12, "700 to 1350 nm": 9.9}, "mean_interband_ε2_from_800_to_2500_nm": 1.9}, "structure": {"cell": {"a": 18.454, "b": 4.149, "c": 8.499, "beta": 105.24}, "sites": [["Y", "4i", 0.159, 0, 0.1039], ["Y", "4i", 0.175, 0, 0.5633], ["Y", "4i", 0.4923, 0, 0.7676], ["Si", "2a", 0, 0, 0], ["P", "4i", 0.3324, 0, 0.6647], ["Te", "2c", 0, 0, 0.5], ["Te", "4i", 0.3327, 0, 0.1674]], "relaxed_in": "r²SCAN+rVV10", "starting_structure": "a calculated one from the Alexandria database"}, "ground_state": {"method": "r²SCAN+rVV10", "program": "dft", "energy_above_hull_meV_per_atom": 7, "magnetic_order": "none"}, "notes_on_the_results": {"notes": ["The free electrons' plasma energy is 3.61 eV (4.1 along b, 3.9 at 48° from a and 2.7 at 33° from c). The plasmon is given for light polarised in the direction in which the crystal conducts best. That polarisation's ε₁ first rises through zero at 1.14 eV, but with an ε₂ of 4.4 that is too damped to count as a plasmon. With such a loss a zero counts only if its width is under a fifth of its energy, and this one's width is 0.54 eV. The lowest zero that is sharp, or has little loss, is the plasmon at 16.07 eV.", "Up to 8 eV, the mean ε₂ of the transitions between bands has local peaks of 8.2 at 1.7 eV and 10 at 4.6 eV. For light polarised in the direction in which the crystal conducts best, the ε₂ of the transitions between bands is already over 1 at 0.3 eV, the lowest energy that is looked at, so no onset is given. But it falls under 1 higher up. Counting only energies below 5 eV, it stays there longest from 0.33 eV, and that stretch ends at 0.88 eV. A clear window, in which it stays under 1 just above the plasmon, is looked for only where the plasmon lies under 5 eV.", "At 633 nm, depending on the polarisation, the reflectance runs from 28 to 35%, a contrast of 7 points.", "Between 0.5 and 5 eV, a small sphere of it in water absorbs with its most prominent peak at 1.04 eV, where its cross-section for each volume is 27 μm² per μm³ and ε is −3.7 + 2.1i for the polarisation that absorbs most. By 5 eV that cross-section has risen further, to 41. The sphere's plasmon needs ε₁ near −3.5 and a small ε₂.", "From 0.82 eV to 1.08 eV the crystal is hyperbolic: ε₁ is negative for one polarisation and positive for another, and in both larger in size than ε₂. The loss matters least at 0.91 eV, where ε is −9.2 + 2.8i at 48° from a and 4.3 + 1.2i at 33° from c. Its lower end is set by the positive ε₁, and just beyond it ε is 1.4 + 1.6i at 33° from c. Its upper end is set by the negative ε₁, and just beyond it ε is −2.1 + 2.1i at 48° from a."]}, "run_times": {"this_property": ["r²SCAN+rVV10 single point with independent-particle optics (12 atoms, 192 k-points, 96-point k-mesh for the optics, 182 bands, k·p interpolation between the k-points): 46 s on 16 vCPUs (AMD EPYC)."]}}